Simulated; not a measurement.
{"formula": "CaY2Te4", "space_group": "P2/m", "property": "large polarons", "method": {"name": "r²SCAN+rVV10, by Fröhlich's model and Feynman's solution of it, from the band masses, the Born charges and the vibrations at Γ, with the response to a field in r²SCAN", "program": "dft", "known_error": "In our tests on six simple semiconductors and halides, the electrons' coupling lay within 20% of the value that follows from measurements in five (listed by Devreese, arXiv:cond-mat/0004497) and was half of it in CuCl (whose measured phonon we took from memory), and holes, edges of d or f bands and compounds of Pb, Bi or Po weren't tested."}, "notes": ["Spin–orbit coupling is left out. Where an edge is made of the levels of Te, other than s levels, it can change that carrier's mass severalfold, and the other values change with the mass.", "Masses are in electron masses, at the polar phonons' energy from each band edge, and α is the Fröhlich coupling. The model leaves out short-range forces, which can trap a carrier whatever its α.", "Here k is in the reciprocal vectors of the cell that is given.", "The remaining notes are on the crystal's structure and ground state.", "Without spin–orbit coupling, a narrow gap in r²SCAN+rVV10 of a compound of Sb, Te, Hg or Tl can be too wide as well as too narrow.", "With spin–orbit coupling a gap in r²SCAN+rVV10 is usually too narrow, so it needn't be nearer the real one than the gap without."], "caution": "Some of these results are doubtful; see the notes after them.", "values": {"electron_frohlich_coupling": 1.06, "electron_polaron_binding_meV": 26, "electron_polaron_mass_m_e": 0.47, "hole_frohlich_coupling": 1.06, "hole_polaron_binding_meV": 26, "hole_polaron_mass_m_e": 0.59, "mean_longitudinal_polar_phonon_meV": 24}, "structure": {"cell": {"a": 7.498, "b": 4.386, "c": 7.654, "beta": 108.14}, "sites": [["Ca", "1a", 0, 0, 0], ["Y", "1f", 0, 0.5, 0.5], ["Y", "1g", 0.5, 0, 0.5], ["Te", "2m", 0.2474, 0, 0.7409], ["Te", "2n", 0.2597, 0.5, 0.2526]], "relaxed_in": "r²SCAN+rVV10", "starting_structure": "a calculated one from the Materials Project"}, "ground_state": {"method": "r²SCAN+rVV10", "program": "dft", "energy_above_hull_meV_per_atom": 13, "magnetic_order": "none"}, "notes_on_the_results": {"notes": ["ε∞ is 7.30 and ε₀ is 14.4, and 1/ε∞ − 1/ε₀, as a mean over directions, is 0.0673. The longitudinal polar modes that screen most lie between 18 and 27 meV.", "Electrons, at Γ: the conductivity mass is 0.37, and α uses ⟨√m⟩² = 0.44. Summed over the polar modes, α is 1.06, and with a mean phonon of 24 meV the length √(ħ/2mω) is 18.8 Å. The polaron is bound by 26.2 meV, and its mass is 0.47. With the band's anisotropy, the coupling adds to the polaron's mass, to first order, as α = 1.31 would in a round band. By direction and band, the masses run from about 0.24 to 2.6 or more, so one mass stands for them only roughly. Another valley at the zone-boundary point k = (0.5, 0.5, −0.5), 0.10 eV further from the gap, is left out.", "Holes, at Γ: the conductivity mass is 0.47, and α uses ⟨√m⟩² = 0.44, over 2 bands. Summed over the polar modes, α is 1.06, and with a mean phonon of 24 meV the length √(ħ/2mω) is 19.0 Å. The polaron is bound by 26.0 meV, and its mass is 0.59. With the band's anisotropy, the coupling adds to the polaron's mass, to first order, as α = 1.20 would in a round band. By direction and band, the masses run from about 0.17 to 1.2 or more, so one mass stands for them only roughly.", "Each band within 0.12 eV of an edge is calculated out to 0.4 Å⁻¹ from it, and interpolated smoothly between the calculated directions. The conductivity mass is from the carriers' mean squared speed in those bands, by Boltzmann's weights. Their kT is set to two fifths of the phonons' energy, so that a parabolic band's current would be carried at that energy.", "For the coupling and the range of masses, a band is taken as a parabola in each direction, which understates α and the polaron's mass where it flattens further out. Where it doesn't reach the phonons' energy, the parabola is fitted where it comes nearest to that, and is rough. In the coupling, a split-off band counts by its Boltzmann factor at 300 K, or is left out if it's over 0.04 eV away and flat in some direction. A polaron's mass is the conductivity mass times the factor that Feynman's whole solution gives for the ellipsoid that best fits its band.", "With so narrow a calculated gap, ε∞ and a light band's mass can be far off, and the polarons' values with them."]}, "run_times": {"this_property": ["r²SCAN+rVV10 finite-difference Γ-point phonons with their ground state (7 atoms, 96 k-points): 2.2 min on 4 vCPUs (Intel Xeon 6975P-C).", "r²SCAN DFPT permittivity and Born charges with their ground state (7 atoms, 96 k-points, 432-point k-mesh for the density and further k-points of its own for the field's response): 53 s on 16 vCPUs (AMD EPYC).", "r²SCAN+rVV10 single point with band energies (7 atoms, 96 k-points, bands at 105 k-points): 10 s on 16 vCPUs (Intel Xeon).", "r²SCAN+rVV10 single point with band energies, 3 runs (7 atoms, 96 k-points, bands at 5 k-points): 11 to 12 s each on 4 vCPUs (Intel Xeon), summing to 35 s.", "Together these used 28 vCPU-minutes."]}}